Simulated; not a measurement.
{"formula": "Sr11Ge4N6", "space_group": "P4/nbm", "property": "refractive index and optical absorption", "method": {"name": "r²SCAN by independent particles, moved to HSE06's gap, without excitons, local fields, phonons or spin–orbit coupling", "program": "dft", "known_error": "In our tests on 54 crystals with direct gaps over 1.2 eV, it missed the refractive index measured below the gap by 3% on average, while Abbe numbers were about a quarter too high, and absorption near the edge was often only half the measured."}, "caution": "Some of these results are doubtful; see the notes after them.", "structure": {"origin_choice": 2, "cell": {"a": 7.275, "c": 18.759}, "sites": [["Sr", "2a", 0.25, 0.25, 0], ["Sr", "4g", 0.25, 0.25, 0.2736], ["Sr", "8m", 0.0304, 0.9696, 0.1295], ["Sr", "8m", 0.0781, 0.9219, 0.5995], ["Ge", "2b", 0.25, 0.25, 0.5], ["Ge", "2c", 0.75, 0.25, 0], ["Ge", "4h", 0.75, 0.25, 0.2584], ["N", "4g", 0.25, 0.25, 0.144], ["N", "8m", 0.106, 0.894, 0.3166]], "relaxed_in": "r²SCAN", "starting_structure": "a measured one from the Crystallography Open Database"}, "values": {"refractive_index_at_long_wavelengths": 3.31, "electronic_permittivity": 11.0, "refractive_index_at_589_nm": 2.57, "refractive_index_at_589_nm_by_polarisation": {"across c": 2.53, "along c": 2.71}, "birefringence_at_long_wavelengths": 0.05, "birefringence_at_589_nm": 0.175, "abbe_number": null, "onset_of_direct_absorption_at_1_per_μm_eV": 0.75, "onset_above_band_gap_eV": 0.32, "onset_of_direct_absorption_at_10_per_μm_eV": 0.98, "direct_absorption_at_589_nm_per_μm": 27, "efficiency_of_an_ideal_solar_cell_0.5_μm_thick_by_direct_absorption_percent": 9.4}, "ground_state": {"method": "r²SCAN", "program": "dft", "energy_above_hull_meV_per_atom": 8, "magnetic_order": "none"}, "notes_on_the_results": {"notes": ["Every transition is moved up by 0.09 eV, which makes the least direct gap 0.43 eV, as in HSE06. That is also its band gap.", "The transition across r²SCAN's least direct gap, at Z, is forbidden or nearly so: its Kane energy 2|p|²/m is under 0.01 eV. The first transition at that point whose mean Kane energy is 1 eV or more lies 0.84 eV higher.", "Direct absorption that is under 1 per μm, but can still matter in a thick piece, begins at the least direct gap of 0.43 eV.", "Some polarisation reaches 1 per μm at 0.72 eV, and at 0.81 eV all of them do, a spread of 0.09 eV. By axis, it is first reached at 0.81 eV across c and 0.72 eV along c.", "Up to 7 eV, the mean ε₂, smoothed by 0.1 eV, has peaks of 7.7 at 1.1 eV, 8.7 at 1.5 eV, 8.2 at 3.2 eV and 4.2 at 6.4 eV.", "Light of 589 nm lies above the direct gap, so the index there is the real part of a complex one, which we haven't tested and which can change fast with the wavelength. The mean index rises by 0.0564 from 656 to 486 nm, for an Abbe number of 27.6, which doesn't count, since the crystal absorbs at or near those wavelengths.", "Sunlight (AM1.5G) offers 66.8 mA/cm² above the band gap of 0.43 eV, of which a film 500 nm thick on a mirror, with no reflection at its front, absorbs 58.2. With only the radiative loss of a perfect absorber with that gap, a film's efficiency would be 9.4%.", "The onsets share the error of HSE06's gap. In our tests on 27 semiconductors to which it gave under 1 eV, HSE06 missed the measured gap by 0.2 eV on average.", "The remaining notes are on the crystal's structure and ground state.", "In r²SCAN, a gap as narrow as this crystal's is often half the real one, or less."]}, "run_times": {"this_property": ["HSE06 single point with band energies (42 atoms, 8 k-points, bands at 4 k-points): 46 s on 32 vCPUs (AMD EPYC).", "r²SCAN single point with independent-particle optics, 2 runs (42 atoms, 32 k-points): 43 s (1 k-point for the optics, 162 empty bands) and 25 min (292 empty bands, k·p interpolation between the k-points) on 16 vCPUs (AMD EPYC).", "Together these used 7.3 vCPU-hours."]}}